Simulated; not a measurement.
{"title": "Selective deposition: binding and first reactions of Ru(tmm)(CO)₃ [tricarbonyl(trimethylenemethane)ruthenium] on hydroxylated monoclinic ZrO₂(-111), with 4.5 bridging OH per nm²", "notation": "A star marks what is bound to the surface. ·H marks a molecule or ligand that has taken up a hydrogen. tmm is trimethylenemethane and CO is carbonyl.", "series": [{"series": "Selective deposition: Ru(tmm)(CO)₃ [tricarbonyl(trimethylenemethane)ruthenium] on each surface", "what_changes": "the surface"}, {"series": "Selective deposition: each precursor on hydroxylated monoclinic ZrO₂(-111), with 4.5 bridging OH per nm²", "what_changes": "the precursor"}], "method": {"slab": "The slab was cut from the bulk crystal, with 3 trilayers, of which the lowest is held. Water was split on it, at places that were sought with the learned potential PET-MAD and ranked in r²SCAN+rVV10. Its back has the same ending, which is held too. For this record DFT relaxed all but the 45 held atoms of the slab's 126 (Zr₃₆H₁₂O₇₈), in a periodic cell of 11.97 by 12.18 Å at 114° (1.33 nm²) that is 30 Å high.", "dft": "Plane-wave PAW DFT, with a cutoff of 540 eV (around which the plane waves fade out), the Γ point alone, Gaussian smearing of 0.01 eV and a dipole correction. Each gas is one molecule in a box, at the same cutoff. Structures were converged on r²SCAN+rVV10's own forces, to 0.03 eV/Å unless a doubt says otherwise, by our optimiser, in which a learned potential only chooses the next point. Each energy is then a single point with a search for lower electronic states, magnetic ones included. The values in HSE06-D3(BJ), optB88-vdW, rev-vdW-DF2 and ωB97M-V are such single points on r²SCAN+rVV10's structures, and not those methods' own minima or saddles.", "search_for_poses": "Poses of the whole molecule were proposed by the learned potential PET-MAD-S 1.6.0 and another learned potential, from 240 starts and by brief heating. DFT relaxed 7 of the lowest. The bound state is the lowest that stayed whole, of those and of the reactions' own starts, and a lower one may exist.", "search_for_reactions": "The sorts of reaction were chosen by rule, from the molecule's groups and the face's sites. Each was searched with the potential PET-MAD (PET-MAD-S 1.6, learned from r²SCAN without spin), with D3(BJ) added, from many docked starts at a few sites of each kind and from the lowest poses, by climbing from half-made bonds and by driving them. A second search with a learned potential proposed further paths. DFT followed the likeliest paths of the likeliest sorts, going by their tops and by how firmly their products are held. A product is its own path's, and a lower one may lie at another site. A saddle has a negative curvature in DFT, and was followed down on both sides. No barrier was searched for between the gas, the bound state and a path's own start. A lower path, or another reaction altogether, may exist.", "warnings": "The optimiser's points go through the program's interface for dynamics, which can warn of a trajectory's energy whenever the search jumps to an unrelated structure. A real change of electronic state at a given structure shows against its single point, and is then listed as a doubt.", "states": "All of these are r²SCAN+rVV10's, unless a key names another method. An atom's number is its place in the cell, and a bonded neighbour is any atom within about 1.3 times the sum of the covalent radii, which at a saddle can be a mere contact. Energies count from the surface before the step, with any arriving gas far away. An imaginary wavenumber is from DFT's curvature along a direction that the optimiser's model gave, so its size is a lower limit. A slab's gap and edges are those of the whole thin slab at its k-points, surface states and underside included, so they aren't the material's own. Where a molecule has no bound empty level, its LUMO is a state of its box. The dipole is the whole cell's, and is positive where its positive end is on top. Lists of vibrations hold the other atoms still, and so can give a smaller imaginary one. Positions are those of the molecule and the atoms that hold it, with the vacuum along +z."}, "known_errors": ["This method's transition states missed our check against measurements: r²SCAN+rVV10 put 18 of 19, mostly of small molecules on silicon and metals, lower against the gas than experiments do, and was off by 0.38 eV on average (76% of their mean size, or 3.7 decades in a rate at 250 °C), and rev-vdW-DF2 by 0.30 eV (59%). A second check judged r²SCAN+rVV10's mean errors by pass marks that we fixed beforehand. Its measurements are mostly of small molecules, and its desorptions mostly of weakly bound ones, near 200 K. The 55 free-energy barriers to desorption from metals were 22% off, mostly too high, which passes, but is no better than guessing one value for all (rev-vdW-DF2 was 30% off, mostly too low, and misses). Without Au and Ag r²SCAN+rVV10's error is 32%, which would miss. The 31 on bare oxides and graphite were 18% off, which passes (rev-vdW-DF2 was 29% off, and misses). The 20 prefactors of desorption were 1.5 decades off, mostly too high, which only just passes, but is no better than guessing one value for all. The 16 free-energy barriers to a first reaction on metals were 26% off, mostly too low, which misses (rev-vdW-DF2 was 26% off, mostly too low, and misses). The 14 free-energy barriers to a layer's decomposition on metals were 51% off, mostly too high, which misses, and is no better than guessing one value for all (rev-vdW-DF2 was 50% off, and misses). The worst was four times too high, in a perfect layer that left its fragments no free site, and 3 more layers gave no value. The 10 chances that a precursor reacts at a collision were 4.2 decades off, too high in 8, which misses, and is no better than guessing one value for all (rev-vdW-DF2 was 4.0 decades off, too high in 8, and misses). About half of those references are our estimates from the dose that saturates a face, whereas the calculation is for its best site. The 12 chances that H₂ or CH₄ reacts at a collision with a metal were 1.6 decades off, too high in 12, which passes (rev-vdW-DF2 was 1.0 decades off, too high in 10, and passes). The 43 full layers' densities were 27% off, which misses. On metals the outcome was right for 42 of 43 molecules that react on heating, and 18 of 27 that leave whole, which misses. Another 5 of its slowest cases hadn't ended. No rate was checked for a precursor of Mo, Ru or Hf, on a native oxide, or for any precursor on a layer.", "In r²SCAN+rVV10, 39 bound states moved by 0.02 eV on average (1% of the binding), and by 0.2 eV at most. The tops of 34 fastest reactions moved by 0.11 eV (11% of the barrier): four were lower by 0.1 to 0.5 eV, and three were higher, the worst by 0.8 and 1.2 eV. Once a slower reaction's top fell by 0.5 eV, which made it the fastest. Both searches share their potentials and their rules for sites, so they can miss the same path.", "Outside the rates, energies are electronic ones, extrapolated to no smearing, with no zero-point, thermal or entropy terms and no spin–orbit coupling. They hold for this slab and coverage, and the slab's size wasn't varied for this case.", "The face is one ideal slab, without steps, defects or impurities other than any that its description names, and it carries one such molecule in each cell.", "These are calculated steps on ideal slabs, and no forecast of whether or where a film grows, even where the methods agree. A rule that we built on such steps called 22 of 50 published cases of selective deposition rightly (44%), where always saying “no selectivity” gets 25."], "binding": {"value": {"quantity": "adsorption energy, which is negative where it binds. With its sign turned it's the barrier to desorption, if none lies in the way of adsorption", "eV": {"r²SCAN+rVV10": -0.78, "HSE06-D3(BJ)": -0.89, "optB88-vdW": -0.81, "rev-vdW-DF2": -0.59, "ωB97M-V": -0.82}, "agreement": "The slab's 5 methods with dispersion agree on the sign, and span 0.30 eV, or 38% of r²SCAN+rVV10's value."}, "relaxed_poses_above_the_lowest_in_r²SCAN+rVV10_eV": "0.00, 0.01, 0.01, 0.01, 0.05, 0.18 (it reacted), 0.32. These are the relaxations' own energies, before any search for a lower magnetic state.", "held_by": "1 bond between its O and the face's Zr", "shortest_distances_Å": {"its O to the face's Zr": 2.66}, "states": {"the surface alone": {"bonded_neighbours_Å": {"Zr99": "O111 2.08, O96 2.15, O90 2.16, O120 2.19, O106 2.20, O87 2.21, O78 2.27", "Zr102": "O81 1.98, O108 2.05, O96 2.09, O114 2.10, O111 2.22, O88 2.32"}, "bader_charges_e": {"Zr99": 2.67, "Zr102": 2.64}, "gap_eV": {"r²SCAN+rVV10": 4.43, "HSE06-D3(BJ)": 5.56}, "band_edges_from_the_vacuum_eV": {"r²SCAN+rVV10": {"highest_filled": -6.52, "lowest_empty": -2.09}, "HSE06-D3(BJ)": {"highest_filled": -7.22, "lowest_empty": -1.67}}, "dipole_e_Å": 0.0}, "the free molecule": {"bonded_neighbours_Å": {"Ru127": "C140 1.91, C138 1.91, C142 1.91, C129 2.08, C128 2.24, C131 2.24, C130 2.24", "H136": "C131 1.08", "O143": "C142 1.14"}, "bader_charges_e": {"Ru127": 0.9, "H136": 0.03, "O143": -1.19}, "homo_lumo_gap_eV": {"r²SCAN+rVV10": 5.03, "HSE06-D3(BJ)": 5.85}}, "the bound molecule": {"bonded_neighbours_Å": {"Zr99": "O111 2.07, O96 2.15, O90 2.16, O87 2.20, O106 2.21, O120 2.21, O78 2.24", "Zr102": "O81 2.00, O108 2.05, O96 2.09, O114 2.10, O111 2.22, O88 2.32, O143 2.66", "Ru127": "C142 1.90, C138 1.91, C140 1.92, C129 2.08, C130 2.24, C128 2.24, C131 2.27", "H136": "C131 1.09", "O143": "C142 1.15, Zr102 2.66"}, "bader_charges_e": {"Zr99": 2.67, "Zr102": 2.66, "Ru127": 0.9, "H136": 0.06, "O143": -1.23, "sum over the atoms from the gas": -0.01}, "gap_eV": {"r²SCAN+rVV10": 4.31, "HSE06-D3(BJ)": 5.46}, "dipole_e_Å": 0.19}}, "vibrations": {"method": "r²SCAN+rVV10, harmonic, with imaginary wavenumbers written as negative", "moving_atoms": "C7H6O3Ru", "zero_point_energy_less_the_reactants_eV": 0.02, "wavenumbers_per_cm": [3226, 3222, 3200, 3128, 3124, 3096, 2109, 2056, 1993, 1504, 1490, 1485, 1379, 1366, 1069, 1053, 997, 982, 944, 922, 911, 838, 831, 792, 778, 569, 559, 551, 496, 484, 471, 471, 461, 440, 436, 430, 388, 353, 334, 159, 121, 111, 107, 99, 84, 63, 55, 44, 41, 20, 18]}, "positions_Å": "O78 1.65 5.70 12.11; O81 -1.11 6.59 12.46; O87 3.35 7.37 13.39; O88 -3.21 7.45 13.71; O90 2.45 3.75 13.68; O96 0.94 7.59 14.24; Zr99 2.11 5.79 14.30; Zr102 -1.05 6.97 14.41; O106 4.17 5.22 14.82; O108 -1.46 8.94 14.77; O111 0.20 5.17 14.81; O114 -2.33 5.46 15.12; O120 2.96 6.86 16.03; Ru127 0.70 4.92 18.96; C128 2.12 3.75 20.24; C129 2.73 4.52 19.21; C130 2.66 5.94 19.37; C131 2.50 4.05 17.88; H132 2.04 2.68 20.12; H133 2.18 4.11 21.26; H134 2.99 6.56 18.54; H135 2.73 6.35 20.36; H136 2.86 4.67 17.06; H137 2.47 2.98 17.71; C138 -0.24 5.70 20.42; O139 -0.76 6.16 21.32; C140 -0.54 3.47 18.69; O141 -1.26 2.59 18.61; C142 0.02 6.16 17.69; O143 -0.42 6.97 17.00"}, "reactions": [{"sort": "addition of the face's O–H to its tmm ligand and its Ru", "equation": "O–H* + Ru(tmm)(CO)₃ → O–Ru(CO)₃(tmm·H)*", "reacting_bonds": {"where_the_path's_search_began": "at an OH bonded to two Zr, with that group's own hydrogen", "bonds_to_form": ["H126–C128", "Ru127–O118"], "bonds_to_break": ["O118–H126"], "bonds_free_to_break_or_stay": ["Ru127–C128"]}, "outcome": "Two saddles were found on the path. Another proposed path has a saddle 0.37 eV lower in r²SCAN+rVV10, but was passed over, as its product was poorer or its other stages higher or not found. The product has a lower form, which DFT relaxed from another start, and the way to it wasn't calculated. The reaction energy is that form's.", "values": [{"quantity": "barrier, from the bound molecule to the highest saddle", "eV": {"r²SCAN+rVV10": 1.01, "HSE06-D3(BJ)": 1.07, "optB88-vdW": 0.93, "rev-vdW-DF2": 0.97, "ωB97M-V": 1.27}, "agreement": "The slab's 5 methods with dispersion span 0.34 eV, or 34% of r²SCAN+rVV10's value."}, {"quantity": "energy of the highest saddle, from the reactants apart", "eV": {"r²SCAN+rVV10": 0.22, "HSE06-D3(BJ)": 0.19, "optB88-vdW": 0.13, "rev-vdW-DF2": 0.39, "ωB97M-V": 0.44}, "agreement": "The slab's 5 methods with dispersion agree on the sign, and span 0.31 eV, or 141% of r²SCAN+rVV10's value."}, {"quantity": "reaction energy with all the products on the surface, from the reactants apart", "eV": {"r²SCAN+rVV10": -0.71, "HSE06-D3(BJ)": -0.79, "optB88-vdW": -0.81, "rev-vdW-DF2": -0.53, "ωB97M-V": -0.65}, "agreement": "The slab's 5 methods with dispersion agree on the sign, and span 0.28 eV, or 39% of r²SCAN+rVV10's value."}], "notes": ["Where two minima follow each other on the path, the saddle between them wasn't located. They can differ in conformation or in bonding."], "states": [{"state": "the path's start", "is": "a minimum", "energy_eV": -0.58, "lengths_Å": {"H126–C128": 2.64, "Ru127–O118": 3.52, "O118–H126": 0.96, "Ru127–C128": 2.25}, "bonded_neighbours_Å": {"O118": "H126 0.96, Zr98 2.17, Zr105 2.37", "H126": "O118 0.96", "Ru127": "C138 1.91, C140 1.91, C142 1.91, C129 2.08, C130 2.24, C131 2.24, C128 2.25", "C128": "H133 1.08, H132 1.08, C129 1.43, Ru127 2.25"}, "bader_charges_e": {"O118": -1.26, "H126": 0.56, "Ru127": 0.91, "C128": -0.16, "sum over the atoms from the gas": -0.01}, "gap_eV": {"r²SCAN+rVV10": 4.43, "HSE06-D3(BJ)": 5.5}, "dipole_e_Å": 0.18}, {"state": "saddle 1", "is": "a saddle", "energy_eV": 0.22, "lengths_Å": {"H126–C128": 2.13, "Ru127–O118": 2.7, "O118–H126": 0.97, "Ru127–C128": 3.04}, "angles_deg": {"O118–H126–C128": 147, "Ru127–C128–H126": 61, "H126–O118–Ru127": 82, "C128–Ru127–O118": 62}, "imaginary_wavenumber_per_cm": 104, "bonded_neighbours_Å": {"O118": "H126 0.97, Zr98 2.08", "H126": "O118 0.97", "Ru127": "C142 1.84, C138 1.92, C140 1.93, C130 2.19, C131 2.19, C129 2.27", "C128": "H133 1.09, H132 1.09, C129 1.38"}, "bader_charges_e": {"O118": -1.25, "H126": 0.56, "Ru127": 0.96, "C128": -0.15, "sum over the atoms from the gas": -0.05}, "gap_eV": {"r²SCAN+rVV10": 2.39, "HSE06-D3(BJ)": 3.08}, "dipole_e_Å": -0.12, "other_bonds_since_the_reactants": "Zr105–O139 formed, and Zr105–O118 parted"}, {"state": "intermediate 1", "is": "a minimum", "energy_eV": -0.47, "lengths_Å": {"H126–C128": 2.19, "Ru127–O118": 2.14, "O118–H126": 0.98, "Ru127–C128": 3.67}, "other_bonds_since_the_reactants": "Zr102–O141 formed, and Zr105–O118 and Ru127–C129 parted"}, {"state": "intermediate 2", "is": "a minimum", "energy_eV": -0.43, "lengths_Å": {"H126–C128": 2.04, "Ru127–O118": 2.16, "O118–H126": 0.98, "Ru127–C128": 3.6}, "other_bonds_since_the_reactants": "Zr102–O141 and Zr105–O139 formed, and Zr105–O118 and Ru127–C129 parted"}, {"state": "saddle 2", "is": "a saddle", "energy_eV": -0.13, "lengths_Å": {"H126–C128": 1.37, "Ru127–O118": 2.1, "O118–H126": 1.24, "Ru127–C128": 3.3}, "angles_deg": {"O118–H126–C128": 159, "Ru127–C128–H126": 50, "H126–O118–Ru127": 101, "C128–Ru127–O118": 51}, "imaginary_wavenumber_per_cm": 1100, "bonded_neighbours_Å": {"O118": "H126 1.24, Zr98 2.05, Ru127 2.10", "H126": "O118 1.24, C128 1.37", "Ru127": "C142 1.87, C138 1.88, C140 1.92, C130 2.26, C131 2.27, C129 2.41, O118 2.10", "C128": "H132 1.09, H133 1.09, H126 1.37, C129 1.43"}, "bader_charges_e": {"O118": -1.18, "H126": 0.42, "Ru127": 1.09, "C128": -0.22, "sum over the atoms from the gas": 0.06}, "gap_eV": {"r²SCAN+rVV10": 3.08, "HSE06-D3(BJ)": 3.93}, "dipole_e_Å": 0.06, "other_bonds_since_the_reactants": "Zr105–O139 formed, and Zr105–O118 parted"}, {"state": "the path's end", "is": "a minimum", "energy_eV": -0.56, "lengths_Å": {"H126–C128": 1.08, "Ru127–O118": 2.05, "O118–H126": 2.45, "Ru127–C128": 3.32}, "bonded_neighbours_Å": {"O118": "Zr98 1.94, Ru127 2.05", "H126": "C128 1.08", "Ru127": "C142 1.89, C138 1.89, C140 1.90, C131 2.28, C129 2.31, C130 2.31, O118 2.05", "C128": "H126 1.08, H133 1.09, H132 1.10, C129 1.49"}, "bader_charges_e": {"O118": -1.17, "H126": 0.03, "Ru127": 1.13, "C128": 0.05, "sum over the atoms from the gas": 0.55}, "gap_eV": {"r²SCAN+rVV10": 3.16, "HSE06-D3(BJ)": 4.26}, "dipole_e_Å": 0.42, "other_bonds_since_the_reactants": "Zr105–O118 parted"}, {"state": "the settled product", "bonded_neighbours_Å": {"O118": "Zr98 1.93, Ru127 2.05", "H126": "C128 1.09", "Ru127": "C142 1.88, C138 1.90, C140 1.93, C131 2.25, C130 2.25, C129 2.28, O118 2.05", "C128": "H132 1.09, H126 1.09, H133 1.09, C129 1.50"}, "bader_charges_e": {"O118": -1.18, "H126": 0.01, "Ru127": 1.11, "C128": 0.04}, "gap_eV": {"r²SCAN+rVV10": 3.28, "HSE06-D3(BJ)": 4.37}, "dipole_e_Å": 0.39}], "vibrations_at_its_top": {"method": "r²SCAN+rVV10, harmonic, with imaginary wavenumbers written as negative", "moving_atoms": "C7H7O4Ru", "zero_point_energy_less_the_reactants_eV": -0.05, "wavenumbers_per_cm": [3620, 3192, 3178, 3175, 3095, 3092, 3088, 2089, 2026, 1968, 1561, 1493, 1464, 1415, 1321, 1064, 1026, 982, 979, 950, 912, 857, 825, 807, 781, 692, 674, 581, 560, 550, 535, 522, 493, 473, 470, 463, 455, 450, 441, 418, 399, 380, 310, 177, 145, 133, 115, 101, 92, 85, 78, 63, 46, 37, 25, 19, -112]}, "positions_Å": {"saddle 1": "Zr98 -3.58 9.49 14.33; Zr105 -0.57 10.97 14.75; O118 -3.38 10.37 16.20; H126 -4.15 10.89 16.48; Ru127 -3.13 9.97 18.86; C128 -5.79 11.05 17.84; C129 -5.21 10.86 19.07; C130 -4.19 11.75 19.61; C131 -5.11 9.56 19.70; H132 -6.43 10.27 17.42; H133 -5.73 12.00 17.33; H134 -4.13 11.82 20.69; H135 -4.01 12.69 19.09; H136 -5.08 9.55 20.79; H137 -5.69 8.74 19.27; C138 -1.64 10.77 17.95; O139 -0.76 11.21 17.36; C140 -2.80 8.21 18.15; O141 -2.64 7.16 17.73; C142 -2.34 9.71 20.50; O143 -1.87 9.55 21.53", "the settled product": "Zr98 -3.62 9.41 14.47; Zr105 -0.55 10.95 14.69; O118 -3.81 9.13 16.37; H126 -5.95 9.86 20.93; Ru127 -3.50 9.46 18.37; C128 -5.99 10.69 20.22; C129 -5.58 10.27 18.84; C130 -4.90 11.18 18.00; C131 -5.68 8.91 18.45; H132 -5.39 11.52 20.59; H133 -7.03 11.03 20.17; H134 -4.93 11.08 16.92; H135 -4.72 12.18 18.37; H136 -6.09 8.20 19.16; H137 -5.76 8.66 17.40; C138 -1.94 10.40 17.81; O139 -1.06 10.99 17.37; C140 -2.76 7.68 18.36; O141 -2.32 6.63 18.29; C142 -3.16 9.72 20.20; O143 -2.91 9.87 21.31"}}, {"sort": "a reaction in which its C bonds to the face's O", "equation": "Ru(tmm)(CO)₃ → RuC₇H₆O₃*, with new covalent bonds", "reacting_bonds": {"where_the_path's_search_began": "as in a pose that reacted while it was relaxed", "bonds_to_form": ["C142–O119"], "pairs_that_the_search_drew_together": ["O143–Zr97", "O139–Zr103"]}, "outcome": "One saddle was found on the path. The product has a lower form, which a learned potential found and DFT relaxed, and the way to it wasn't calculated. The reaction energy is that form's.", "values": [{"quantity": "barrier, from the bound molecule to the highest saddle", "eV": {"r²SCAN+rVV10": 0.76, "HSE06-D3(BJ)": 0.82, "optB88-vdW": 0.8, "rev-vdW-DF2": 0.74, "ωB97M-V": 0.97}, "agreement": "The slab's 5 methods with dispersion span 0.23 eV, or 30% of r²SCAN+rVV10's value."}, {"quantity": "energy of the highest saddle, from the reactants apart", "eV": {"r²SCAN+rVV10": -0.03, "HSE06-D3(BJ)": -0.06, "optB88-vdW": -0.01, "rev-vdW-DF2": 0.16, "ωB97M-V": 0.15}, "agreement": "The slab's 5 methods with dispersion disagree on the sign, and span 0.22 eV."}, {"quantity": "reaction energy with all the products on the surface, from the reactants apart", "eV": {"r²SCAN+rVV10": -0.58, "HSE06-D3(BJ)": -0.83, "optB88-vdW": -0.47, "rev-vdW-DF2": -0.32, "ωB97M-V": -0.53}, "agreement": "The slab's 5 methods with dispersion agree on the sign, and span 0.51 eV, or 88% of r²SCAN+rVV10's value."}], "notes": ["Where two minima follow each other on the path, the saddle between them wasn't located. They can differ in conformation or in bonding."], "states": [{"state": "the saddle", "is": "a saddle", "energy_eV": -0.03, "lengths_Å": {"C142–O119": 1.72, "O143–Zr97": 3.13, "O139–Zr103": 2.5}, "imaginary_wavenumber_per_cm": 201, "bonded_neighbours_Å": {"Zr97": "O110 2.06, O89 2.12, O95 2.16, O86 2.18, O119 2.19, O107 2.22, O77 2.26", "Zr103": "O82 2.02, O111 2.18, O107 2.18, O86 2.18, O114 2.19, O117 2.22, O139 2.50", "O119": "H125 0.97, C142 1.72, Zr97 2.19", "O139": "C138 1.17, Zr103 2.50", "C142": "O143 1.18, O119 1.72, Ru127 2.00", "O143": "C142 1.18"}, "bader_charges_e": {"Zr97": 2.69, "Zr103": 2.7, "O119": -1.14, "O139": -1.27, "C142": 1.12, "O143": -1.28, "sum over the atoms from the gas": -0.27}, "gap_eV": {"r²SCAN+rVV10": 3.44, "HSE06-D3(BJ)": 4.25}, "dipole_e_Å": -0.28, "other_bonds_since_the_reactants": "Zr103–O119 parted"}, {"state": "the settled product", "bonded_neighbours_Å": {"Zr97": "O110 2.07, O89 2.12, O95 2.15, O86 2.19, O107 2.19, O143 2.22, O77 2.25", "Zr103": "O82 2.02, O114 2.17, O111 2.17, O86 2.18, O107 2.18, O117 2.24, O119 2.40", "O119": "H125 0.98, C142 1.41, Zr103 2.40", "O139": "C138 1.15", "C142": "O143 1.25, O119 1.41, Ru127 2.03", "O143": "C142 1.25, Zr97 2.22"}, "bader_charges_e": {"Zr97": 2.69, "Zr103": 2.7, "O119": -1.18, "O139": -1.2, "C142": 1.25, "O143": -1.31}, "gap_eV": {"r²SCAN+rVV10": 3.47, "HSE06-D3(BJ)": 4.29}, "dipole_e_Å": -0.37}]}, {"sort": "loss of its CO to the gas", "equation": "Ru(tmm)(CO)₃ → Ru(tmm)(CO)₂* + CO", "reacting_bonds": {"where_the_path's_search_began": "at an OH bonded to two Zr", "bonds_to_form": ["Ru127–O117"], "bonds_to_break": ["Ru127–C142"]}, "outcome": "One saddle was found on the path.", "values": [{"quantity": "barrier, from the bound molecule to the highest saddle", "eV": {"r²SCAN+rVV10": 1.48, "HSE06-D3(BJ)": 1.6, "optB88-vdW": 1.44, "rev-vdW-DF2": 1.51, "ωB97M-V": 1.51}, "agreement": "The slab's 5 methods with dispersion span 0.16 eV, or 11% of r²SCAN+rVV10's value."}, {"quantity": "energy of the highest saddle, from the reactants apart", "eV": {"r²SCAN+rVV10": 0.7, "HSE06-D3(BJ)": 0.71, "optB88-vdW": 0.63, "rev-vdW-DF2": 0.92, "ωB97M-V": 0.69}, "agreement": "The slab's 5 methods with dispersion agree on the sign, and span 0.29 eV, or 41% of r²SCAN+rVV10's value."}, {"quantity": "reaction energy with all the products on the surface, from the reactants apart", "eV": {"r²SCAN+rVV10": 0.33, "HSE06-D3(BJ)": 0.25, "optB88-vdW": 0.32, "rev-vdW-DF2": 0.61, "ωB97M-V": 0.19}, "agreement": "The slab's 5 methods with dispersion agree on the sign, and span 0.42 eV, or 127% of r²SCAN+rVV10's value."}, {"quantity": "reaction energy with the by-product in the gas, from the reactants apart", "eV": {"r²SCAN+rVV10": 0.45, "HSE06-D3(BJ)": 0.31, "optB88-vdW": 0.43, "rev-vdW-DF2": 0.65, "ωB97M-V": 0.23}, "agreement": "The slab's 5 methods with dispersion agree on the sign, and span 0.42 eV, or 93% of r²SCAN+rVV10's value."}, {"quantity": "desorption energy of the by-product, which includes the surface's relaxation afterwards, with no barrier searched for", "eV": {"r²SCAN+rVV10": 0.12, "HSE06-D3(BJ)": 0.06, "optB88-vdW": 0.11, "rev-vdW-DF2": 0.05, "ωB97M-V": 0.05}, "agreement": "The slab's 5 methods with dispersion agree on the sign, and span 0.07 eV, or 58% of r²SCAN+rVV10's value."}], "states": [{"state": "the saddle", "is": "a saddle", "energy_eV": 0.7, "lengths_Å": {"Ru127–O117": 2.69, "Ru127–C142": 2.57}, "angles_deg": {"C142–Ru127–O117": 67}, "imaginary_wavenumber_per_cm": 133, "bonded_neighbours_Å": {"O117": "H123 0.97, Zr91 2.23, Zr103 2.27", "Ru127": "C140 1.87, C138 1.88, C129 2.08, C128 2.14, C130 2.26, C131 2.31", "C142": "O143 1.14, Zr103 2.74"}, "bader_charges_e": {"O117": -1.26, "Ru127": 0.89, "C142": 1.05}, "gap_eV": {"r²SCAN+rVV10": 2.53, "HSE06-D3(BJ)": 3.37}, "dipole_e_Å": 0.14, "other_bonds_since_the_reactants": "Zr100–O141 and Zr103–C142 formed"}, {"state": "the path's end", "is": "a minimum", "energy_eV": 0.33, "lengths_Å": {"Ru127–O117": 2.28, "Ru127–C142": 3.29}, "bonded_neighbours_Å": {"O117": "H123 0.97, Ru127 2.28, Zr91 2.30, Zr103 2.31", "Ru127": "C140 1.85, C138 1.88, C129 2.08, C128 2.16, C130 2.26, C131 2.29, O117 2.28", "C142": "O143 1.13, Zr103 2.58"}, "bader_charges_e": {"O117": -1.25, "Ru127": 0.92, "C142": 1.14}, "gap_eV": {"r²SCAN+rVV10": 3.31, "HSE06-D3(BJ)": 4.22}, "dipole_e_Å": -0.08, "other_bonds_since_the_reactants": "Zr100–O141 and Zr103–C142 formed"}, {"state": "the surface after the step", "is": "a minimum", "lengths_Å": {"Ru127–O117": 2.18}, "bonded_neighbours_Å": {"O117": "H123 0.98, Ru127 2.18, Zr91 2.25, Zr103 2.28", "Ru127": "C140 1.86, C138 1.89, C129 2.07, C128 2.17, C130 2.25, C131 2.26, O117 2.18"}, "bader_charges_e": {"O117": -1.27, "Ru127": 0.93}, "gap_eV": {"r²SCAN+rVV10": 3.66, "HSE06-D3(BJ)": 4.58}, "band_edges_from_the_vacuum_eV": {"r²SCAN+rVV10": {"highest_filled": -5.93, "lowest_empty": -2.27}, "HSE06-D3(BJ)": {"highest_filled": -6.47, "lowest_empty": -1.89}}, "dipole_e_Å": -0.12, "other_bonds_since_the_reactants": "Zr100–O141 formed"}]}], "rates": {"about": "Rates are by transition-state theory, from each named method's energies on r²SCAN+rVV10's structures, with a value for each temperature. The spread is the range of the methods' logarithms. rev-vdW-DF2 and optB88-vdW are close kin, so their agreement shows little. Gases are ideal, with their translation, rigid rotation, symmetry number and spin. Calculated vibrations are r²SCAN+rVV10's harmonic ones, of the whole molecule and of the surface's light atoms that it engages. A small imaginary one counts as real, and any under 50 cm⁻¹ is raised to that. Estimated vibrations come from a rule of ours, which turns a gas's rigid motions into soft vibrations and is fitted to calculated ones, so their prefactors are only typical ones. On 919 calculated states, most of them outside that fit, it misses the free energy's thermal part by 12% on average (about 13-fold in a rate at 280 °C), and by far more with bulky ligands, so it's shifted to match a like calculated state where there is one. Every site is taken to cover 0.2 nm², to match the calculated one, to ignore its neighbours and to trap each molecule that strikes it while it's empty. Desorption follows from that by detailed balance. “At once” marks a constant over kT/h, about 10¹³ s⁻¹, where this theory fails and no spread is given. A reaction's rate is how fast an unreacted site is converted for good, if that were its only reaction. A product can fall back until its by-product leaves, or until a further step uses it up, which is assumed to take a second. Only the time that a site spends unreacted is counted, so a rate can exceed that step's. The rate includes the wait for a molecule, so it can't exceed the collisions, and methods that all reach that limit may still differ on the barrier. Tunnelling, other conformers and a weakly bound molecule's free gliding are left out, so the spread isn't the whole error. These are single steps on an ideal face, and not rates of growth.", "celsius": [150, 250, 350, 450], "gas_pressure_Pa": 10, "log10_collisions_with_a_site_per_second": [4.2, 4.2, 4.1, 4.1], "the_whole_molecule": {"vibrations": "calculated", "entropy_of_adsorption_J_per_mol_K_at_250_C_and_1_bar": -181, "desorption": {"log10_prefactor_per_second_at_250_C": 17.4, "arrhenius_activation_energy_eV_at_250_C": {"r²SCAN+rVV10": 0.67, "rev-vdW-DF2": 0.47, "optB88-vdW": 0.69, "HSE06-D3(BJ)": 0.77, "ωB97M-V": 0.71}, "log10_rate_constant_per_second": {"r²SCAN+rVV10": [9.4, 11.0, 12.0, 12.7], "rev-vdW-DF2": [11.8, 12.9, "at once", "at once"], "optB88-vdW": [9.1, 10.7, 11.8, 12.5], "HSE06-D3(BJ)": [8.2, 10.0, 11.2, 12.0], "ωB97M-V": [8.9, 10.6, 11.7, 12.4], "spread": [3.6, 2.9, null, null]}}, "log10_share_of_sites_taken_if_it_did_not_react": {"r²SCAN+rVV10": [-5.2, -6.8, -7.8, -8.6], "rev-vdW-DF2": [-7.6, -8.7, -9.5, -10.0], "optB88-vdW": [-4.9, -6.6, -7.7, -8.4], "HSE06-D3(BJ)": [-4.0, -5.8, -7.0, -7.9], "ωB97M-V": [-4.7, -6.4, -7.5, -8.3], "spread": [3.6, 2.9, 2.5, 2.1]}}, "reactions": [{"equation": "O–H* + Ru(tmm)(CO)₃ → O–Ru(CO)₃(tmm·H)*", "note": "By r²SCAN+rVV10 at 150 °C its product mostly falls back, so its rate rests on the assumed further step, and would be higher if that is quicker.", "vibrations": "calculated", "over_its_transition_state_from_the_bound_molecule": {"log10_prefactor_per_second_at_250_C": 13.1, "arrhenius_activation_energy_eV_at_250_C": {"r²SCAN+rVV10": 0.96, "rev-vdW-DF2": 0.93, "optB88-vdW": 0.89, "HSE06-D3(BJ)": 1.03, "ωB97M-V": 1.22}, "log10_rate_constant_per_second": {"r²SCAN+rVV10": [1.6, 3.8, 5.3, 6.4], "rev-vdW-DF2": [2.0, 4.1, 5.6, 6.6], "optB88-vdW": [2.5, 4.5, 5.9, 6.9], "HSE06-D3(BJ)": [0.8, 3.2, 4.8, 5.9], "ωB97M-V": [-1.5, 1.3, 3.2, 4.6], "spread": [4.0, 3.2, 2.7, 2.3]}}, "log10_reverse_rate_constant_per_second": {"r²SCAN+rVV10": [2.5, 4.5, 5.9, 6.9], "rev-vdW-DF2": [2.6, 4.6, 6.0, 7.0], "optB88-vdW": [2.5, 4.5, 5.9, 6.9], "HSE06-D3(BJ)": [2.0, 4.1, 5.5, 6.6], "ωB97M-V": [0.6, 3.0, 4.6, 5.8], "spread": [2.0, 1.6, 1.4, 1.2]}, "log10_rate_of_first_reaching_its_product_per_site_per_second": {"r²SCAN+rVV10": [-3.6, -3.0, -2.5, -2.2], "rev-vdW-DF2": [-5.5, -4.6, -3.9, -3.4], "optB88-vdW": [-2.4, -2.0, -1.8, -1.5], "HSE06-D3(BJ)": [-3.1, -2.6, -2.3, -2.0], "ωB97M-V": [-6.2, -5.1, -4.3, -3.8], "spread": [3.8, 3.1, 2.5, 2.3]}, "log10_rate_per_site_per_second_if_it_were_the_only_reaction": {"r²SCAN+rVV10": [-6.0, -7.5, -8.4, -9.1], "rev-vdW-DF2": [-8.2, -9.2, -9.9, -10.3], "optB88-vdW": [-4.9, -6.5, -7.6, -8.4], "HSE06-D3(BJ)": [-5.1, -6.7, -7.8, -8.5], "ωB97M-V": [-6.9, -8.1, -8.9, -9.5], "spread": [3.3, 2.7, 2.3, 1.9]}}, {"equation": "Ru(tmm)(CO)₃ → RuC₇H₆O₃*, with new covalent bonds", "note": "By r²SCAN+rVV10 at 150 °C its product mostly falls back, so its rate rests on the assumed further step, and would be higher if that is quicker.", "vibrations": "calculated and estimated", "over_its_transition_state_from_the_bound_molecule": {"log10_prefactor_per_second_at_250_C": 12.4, "log10_rate_constant_per_second": {"r²SCAN+rVV10": [3.7, 5.4, 6.5, 7.3], "rev-vdW-DF2": [3.9, 5.5, 6.6, 7.4], "optB88-vdW": [3.3, 5.0, 6.2, 7.1], "HSE06-D3(BJ)": [3.0, 4.8, 6.0, 6.9], "ωB97M-V": [1.2, 3.3, 4.8, 5.8], "spread": [2.7, 2.2, 1.8, 1.6]}}, "log10_rate_per_site_per_second_if_it_were_the_only_reaction": {"r²SCAN+rVV10": [-7.6, -8.7, -9.5, -10.0], "rev-vdW-DF2": [-10.6, -11.2, -11.5, -11.8], "optB88-vdW": [-8.9, -9.8, -10.3, -10.8], "HSE06-D3(BJ)": [-4.6, -6.3, -7.4, -8.3], "ωB97M-V": [-8.1, -9.2, -9.8, -10.3], "spread": [6.0, 4.9, 4.1, 3.5]}}, {"equation": "Ru(tmm)(CO)₃ → Ru(tmm)(CO)₂* + CO", "vibrations": "calculated", "over_its_transition_state_from_the_bound_molecule": {"log10_prefactor_per_second_at_250_C": 12.7, "arrhenius_activation_energy_eV_at_250_C": {"r²SCAN+rVV10": 1.47, "rev-vdW-DF2": 1.49, "optB88-vdW": 1.42, "HSE06-D3(BJ)": 1.58, "ωB97M-V": 1.49}, "log10_rate_constant_per_second": {"r²SCAN+rVV10": [-4.7, -1.4, 0.9, 2.5], "rev-vdW-DF2": [-5.0, -1.6, 0.7, 2.4], "optB88-vdW": [-4.2, -1.0, 1.2, 2.8], "HSE06-D3(BJ)": [-6.1, -2.5, 0.0, 1.7], "ωB97M-V": [-5.0, -1.6, 0.7, 2.4], "spread": [1.9, 1.5, 1.2, 1.1]}}, "log10_reverse_rate_constant_per_second": {"r²SCAN+rVV10": [8.7, 9.6, 10.1, 10.5], "rev-vdW-DF2": [9.4, 10.1, 10.6, 11.0], "optB88-vdW": [9.4, 10.1, 10.6, 11.0], "HSE06-D3(BJ)": [7.7, 8.8, 9.5, 10.0], "ωB97M-V": [7.3, 8.4, 9.1, 9.7], "spread": [2.1, 1.7, 1.5, 1.3]}, "desorption_of_its_by_product": "at once", "log10_chance_that_a_colliding_molecule_reacts_before_it_leaves": {"r²SCAN+rVV10": [-14.1, -12.3, -11.1, -10.2], "rev-vdW-DF2": [-16.8, -14.5, -12.9, -11.7], "optB88-vdW": [-13.3, -11.7, -10.6, -9.7], "HSE06-D3(BJ)": [-14.3, -12.4, -11.2, -10.2], "ωB97M-V": [-13.9, -12.2, -11.0, -10.1], "spread": [3.5, 2.8, 2.3, 2.0]}, "log10_rate_per_site_per_second_if_it_were_the_only_reaction": {"r²SCAN+rVV10": [-9.9, -8.2, -7.0, -6.1], "rev-vdW-DF2": [-12.5, -10.3, -8.8, -7.6], "optB88-vdW": [-9.1, -7.5, -6.4, -5.6], "HSE06-D3(BJ)": [-10.0, -8.3, -7.0, -6.1], "ωB97M-V": [-9.7, -8.0, -6.8, -6.0], "spread": [3.4, 2.8, 2.4, 2.0]}}]}, "notes_on_the_results": {"doubts": ["Every OH bridges two Zr, whereas half of those on the like face of HfO₂ are terminal, so the two differ in their sites as well as their cation."]}, "run_times": ["placing of the adsorbate's starts, by geometry alone: 5 s on 4 vCPUs (AMD EPYC).", "relaxations with a learned potential, and not DFT, 2 runs (143 atoms): 3 to 48 s each on one shared H100.", "anneals by molecular dynamics, and relaxations with a learned potential, and not DFT, 4 runs (141 to 143 atoms): 52 to 84 s each on one shared H100.", "search for poses with the learned potential PET-MAD-S 1.6.0 and D3 (143 atoms): 1,364 s on 16 vCPUs (Intel Xeon).", "r²SCAN+rVV10 relaxation, with the learned potential PET-MAD choosing the steps, 16 runs (126 to 143 atoms): 40 to 162 s each on 16 vCPUs (AMD EPYC).", "r²SCAN+rVV10 single point, with a search for lower electronic states, 23 runs (126 to 143 atoms): 82 to 328 s each on 16 vCPUs (AMD EPYC, Intel Xeon).", "r²SCAN+rVV10 relaxation of a molecule in the DFT code, with the learned potential PET-MAD choosing the steps, 2 runs (2 to 17 atoms): 21 to 42 s each on 8 vCPUs (AMD EPYC).", "r²SCAN+rVV10 single point of a molecule in the DFT code, with a search for lower electronic states, 2 runs (2 to 17 atoms): 18 to 45 s each on 8 vCPUs (AMD EPYC).", "search for the step's paths with the learned potential PET-MAD and D3(BJ), 2 runs (143 atoms): 5,089 to 5,379 s each on 16 vCPUs (AMD EPYC, Intel Xeon).", "first guesses at the step's saddles with the learned potential PET-MAD and D3(BJ), 2 runs (143 atoms): 488 to 601 s each on 16 vCPUs (AMD EPYC).", "searches for saddles and their ends with a learned potential, and not DFT, 6 runs (143 atoms): 22 to 534 s each on one shared H100.", "turning groups about their bonds, with no energies, 2 runs: 2 s each on 4 vCPUs (AMD EPYC).", "checks of the proposed structures with the learned potential PET-MAD and D3(BJ), 2 runs (143 atoms): 246 to 311 s each on 8 vCPUs (AMD EPYC).", "r²SCAN+rVV10 search for saddles and their ends in the DFT code, with the learned potential PET-MAD choosing the steps, 3 runs (143 atoms): 1,571 to 4,037 s each on 16 vCPUs (AMD EPYC).", "rev-vdW-DF2 single point of a molecule in the DFT code, with a search for lower electronic states, 2 runs (2 to 17 atoms): 15 to 36 s each on 8 vCPUs (AMD EPYC).", "optB88-vdW single point of a molecule in the DFT code, with a search for lower electronic states, 2 runs (2 to 17 atoms): 15 to 38 s each on 8 vCPUs (AMD EPYC).", "HSE06-D3(BJ) single point of a molecule in the DFT code, with a search for lower electronic states (17 atoms): 16 s on one H200.", "ωB97M-V single point of a molecule in the DFT code, with a search for lower electronic states (17 atoms): 24 s on one H200.", "rev-vdW-DF2 single point, with a search for lower electronic states, 4 runs (126 to 143 atoms): 44 to 86 s each on 16 vCPUs (AMD EPYC, Intel Xeon).", "optB88-vdW single point, with a search for lower electronic states, 4 runs (126 to 143 atoms): 58 to 134 s each on 16 vCPUs (AMD EPYC, Intel Xeon).", "HSE06-D3(BJ) single point, with a search for lower electronic states, 2 runs (126 to 143 atoms): 18 to 23 s each on one H200.", "ωB97M-V single point, with a search for lower electronic states (126 atoms): 49 s on one H200.", "rev-vdW-DF2 single points on 4 structures in the DFT code, with a search for lower electronic states, 2 runs (143 atoms): 202 to 204 s each on 16 vCPUs (AMD EPYC).", "optB88-vdW single points on 4 structures in the DFT code, with a search for lower electronic states, 2 runs (143 atoms): 265 to 267 s each on 16 vCPUs (AMD EPYC).", "HSE06-D3(BJ) single points on 4 structures in the DFT code, with a search for lower electronic states (143 atoms): 74 s on one H200.", "ωB97M-V single points on 4 structures in the DFT code, with a search for lower electronic states, 2 runs (143 atoms): 189 to 221 s each on one H200.", "HSE06-D3(BJ) single point of a molecule in the DFT code, with a search for lower electronic states (2 atoms): 15 s on 8 vCPUs (AMD EPYC).", "ωB97M-V single point of a molecule in the DFT code, with a search for lower electronic states (2 atoms): 37 s on 8 vCPUs (AMD EPYC).", "HSE06-D3(BJ) single points on 4 structures in the DFT code, with a search for lower electronic states (143 atoms): 94 s on one H100.", "HSE06-D3(BJ) single point, with a search for lower electronic states (143 atoms): 23 s on one H100.", "ωB97M-V single point, with a search for lower electronic states, 2 runs (143 atoms): 53 s each on one H100.", "rev-vdW-DF2 single points on 3 structures in the DFT code, with a search for lower electronic states (143 atoms): 208 s on 16 vCPUs (AMD EPYC).", "optB88-vdW single points on 3 structures in the DFT code, with a search for lower electronic states (143 atoms): 200 s on 16 vCPUs (AMD EPYC).", "HSE06-D3(BJ) single points on 3 structures in the DFT code, with a search for lower electronic states (143 atoms): 60 s on one H200.", "ωB97M-V single points on 3 structures in the DFT code, with a search for lower electronic states (143 atoms): 163 s on one H100.", "r²SCAN+rVV10 force constants by finite differences in the DFT code, 19 runs (126 to 143 atoms): 144 to 2,223 s each on 16 vCPUs (AMD EPYC, Intel Xeon).", "r²SCAN+rVV10 force constants by finite differences in the DFT code, 2 runs (2 to 17 atoms): 53 to 810 s each on 8 vCPUs (AMD EPYC).", "HSE06-D3(BJ) single point, with a search for lower electronic states (143 atoms): 719 s on 16 vCPUs (Intel Xeon).", "ωB97M-V single point, with a search for lower electronic states (143 atoms): 1,843 s on 16 vCPUs (AMD EPYC)."]}